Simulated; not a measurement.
{"material": "amorphous Mo₅₈Cu₂₃Zr₁₉", "nominal_atomic_percent": {"Cu": 23.0, "Mo": 58.0, "Zr": 19.0}, "how_its_cells_were_made": "The learned potential PET-MAD-S 1.6 cooled 6 melts of about 100 atoms (starting temperature 1900 to 2200 K) at 15 to 17 K/ps, with its pressure corrected to DFT's, to 45% of their starting temperature, and then to 300 K in a few ps. VASP, in r²SCAN at one k-point, without spin, then relaxed each glass's atoms and volume at 0 K. So fast a quench leaves more disorder than a real glass has, and the composition may really crystallise or unmix.", "cell": "Number 6 of 6. One cell's values scatter about the glass's.", "atoms_in_the_cell": {"Cu": 24, "Mo": 59, "Zr": 19}, "structure": {"method": "A learned potential's quench, relaxed in r²SCAN by VASP.", "cubic_cell_side_angstrom": 11.832, "positions_angstrom": {"Cu": [[0.96, 10.34, 7.06], [1.26, 7.9, 6.99], [2.43, 9.19, 9.09], [3.44, 11.01, 7.66], [6.66, 5.87, 1.79], [9.89, 10.71, 10.43], [10.55, 6.51, 1.64], [10.72, 8.57, 6.73], [8.4, 5.58, 6.44], [1.37, 0.23, 0.48], [6.06, 11.02, 3.14], [4.63, 4.44, 1.95], [11.2, 0.88, 10.62], [11.73, 2.06, 0.74], [8.47, 7.63, 1.91], [4.97, 6.23, 3.58], [1.2, 10.16, 2.19], [2.32, 5.19, 2.43], [4.46, 10.78, 9.81], [9.97, 8.48, 0.09], [11.41, 6.66, 10.99], [2.06, 7.32, 10.65], [8.77, 5.4, 2.87], [3.01, 9.33, 5.96]], "Mo": [[3.39, 4.15, 4.56], [5.81, 5.25, 11.19], [10.7, 11.28, 1.2], [5.25, 10.2, 0.62], [10.6, 9.06, 2.65], [3.74, 1.57, 9.1], [2.76, 4.94, 11.7], [5.69, 3.2, 8.96], [0.31, 4.59, 0.67], [4.72, 3.02, 11.57], [9.07, 1.32, 0.31], [9.88, 6.13, 8.69], [4.6, 8.15, 10.28], [11.17, 6.02, 6.52], [1.66, 11.15, 4.59], [5.42, 9.3, 7.53], [10.18, 3.54, 7.43], [9.82, 7.32, 4.46], [2.88, 9.78, 11.83], [0.31, 2.36, 8.66], [5.57, 8.8, 5.04], [6.26, 0.82, 10.68], [6.36, 0.93, 1.32], [6.41, 4.23, 4.28], [2.3, 5.64, 6.6], [6.1, 8.45, 2.45], [9.91, 3.64, 1.53], [11.49, 1.48, 5.49], [7.35, 10.92, 5.53], [1.9, 2.78, 10.8], [3.52, 9.46, 3.16], [6.7, 7.77, 11.72], [0.41, 0.67, 2.9], [0.65, 3.71, 5.97], [3.76, 0.7, 11.61], [6.81, 1.58, 4.69], [10.98, 0.21, 7.93], [3.92, 5.34, 9.39], [3.43, 11.78, 2.27], [2.44, 2.61, 1.68], [7.38, 3.14, 6.83], [7.28, 3.23, 2.14], [4.74, 2.08, 3.04], [2.42, 1.8, 4.48], [8.99, 8.31, 9.53], [2.98, 3.52, 7.65], [4.75, 2.48, 6.09], [7.28, 6.85, 4.32], [0.4, 9.69, 11.53], [1.9, 1.12, 6.87], [10.66, 3.6, 10.5], [8.05, 4.36, 9.04], [7.57, 3.22, 11.43], [8.93, 1.12, 6.34], [8.21, 9.51, 3.7], [9.1, 10.59, 7.83], [0.57, 8.71, 4.56], [3.73, 7.46, 7.75], [0.24, 3.12, 3.2]], "Zr": [[1.54, 11.59, 9.61], [9.42, 3.63, 4.64], [0.07, 5.71, 3.78], [8.07, 10.33, 0.84], [9.04, 0.79, 3.12], [6.16, 0.42, 7.72], [4.41, 11.55, 5.18], [8.09, 8.36, 6.63], [4.08, 7.16, 1.12], [8.73, 1.48, 9.32], [0.88, 5.19, 9.03], [8.85, 5.78, 11.53], [5.39, 5.46, 6.51], [2.86, 7.21, 4.39], [11.62, 8.63, 9.1], [10.52, 10.63, 5.14], [1.1, 7.6, 1.46], [6.72, 6.83, 8.94], [7.06, 10.04, 9.8]]}}, "density": {"method": "The volume that VASP's r²SCAN gave after the learned potential's quench.", "known_error": "Against 31 measured amorphous metals it was 3% high on average, and its root-mean-square error in a change was 9%.", "g_per_cm3": 8.94}, "resistivity": {"method": "Calculated by the Kubo–Greenwood formula, in r²SCAN without spin, by our plane-wave PAW DFT code, at 500 eV on a shifted 3×3×3 mesh. The formula's delta function is broadened to a half-width of 0.1 eV at 1/e of its height. The conductivity is averaged over the axes. The structure is VASP's relaxed one, with no thermal motion, so the temperature enters only by the Fermi function. Spin–orbit coupling, localisation beyond the cell, and a real sample's impurities, voids and surfaces are left out.", "known_error": "It narrowly missed our bar on 93 measured amorphous metals with under 40% of Mn, Fe and Co. It was about 10% low on average, and the root-mean-square error of the logarithm was 26% (32% among films), against 53% for one constant. By a split made afterwards, the 71 that are based on transition metals give 21% against 28%, with 83% of clearly different pairs in the right order, where our bar is 85%. All ten that measure over 300 µΩ cm came out at 0.4 to 0.7 of that. Only one of the 93 held nitrogen, and none was a boride or phosphide of an early transition metal.", "cautions": ["Some of these results are doubtful; see the notes after them."], "at_300_k_microohm_cm": 138.0, "at_other_broadenings_microohm_cm": {"0.05 eV": 153.0, "0.2 eV": 130.0, "0.4 eV": 123.0}, "notes_on_the_results": {"cautions": ["In this cell, the program found no broadening at which the conductivity is level at 300 K.", "Among the checked alloys that were calculated at 100 to 200 µΩ cm, one constant did as well as this method (22%), so a small difference from another such alloy may not be real."]}}, "density_of_states": {"method": "Our sums over the same levels, in r²SCAN without spin, by our plane-wave PAW DFT code, each broadened by exp(−x²/s²) with s = 0.15 eV, and counting both spins.", "known_error": "It wasn't checked against measurements. A measured Sommerfeld coefficient is larger than the bare one, by the electrons' coupling to vibrations and spins.", "at_the_fermi_level_per_ev_and_atom": 0.76}, "run_times": ["r²SCAN ground state and Kubo–Greenwood sums in our DFT code (102 atoms): 421 s on 16 vCPUs (AMD EPYC)."]}